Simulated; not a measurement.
{"formula": "Ni4Pt2Ga", "space_group": "P1", "property": "magnetic ground state among collinear orders", "method": {"name": "r²SCAN", "program": "dft", "known_error": "On metals of V to Ni other than oxides and halides in our tests, it told rightly whether a magnet has a net moment or is an antiferromagnet in 82 of 96, made strong magnets' net moments 14% too large on average, and gave moments to 13 of 22 that have no magnetic order. Its competing phases and elements may have used any of our builds. Put on one zero, their energies agreed within 0.13 meV per atom in nine of ten, but about one magnetic run in fifty ended in another state."}, "notes": ["The moments are spins alone, and a site's is that within a sphere whose radius is about 0.4 of its atom's shortest bond.", "A label such as Ni1 counts that element's sites, in the structure's order.", "The values with spin–orbit coupling rest on a further run, with no atom moved and the spins started along c. All the others leave it out.", "Moments that are too large can reverse the polarisation's sign, as they do in iron.", "In our tests r²SCAN made most magnetic metals' net moments too large, a few by over half. A weak moment can be several times too large, and even a large one may not be real."], "caution": "Some of these results are doubtful; see the notes after them.", "structure": {"cell": {"a": 5.074, "b": 6.121, "c": 6.766, "alpha": 64.11, "beta": 68.96, "gamma": 74.19}, "sites": [["Ni", "1a", 0, 0, 0], ["Ni", "1a", 0.0478, 0.1894, 0.2816], ["Ni", "1a", 0.1292, 0.5818, 0.2825], ["Ni", "1a", 0.1937, 0.7754, 0.5571], ["Ni", "1a", 0.2795, 0.1409, 0.5775], ["Ni", "1a", 0.4138, 0.7328, 0.8555], ["Ni", "1a", 0.6292, 0.4671, 0.418], ["Ni", "1a", 0.7661, 0.0461, 0.69], ["Pt", "1a", 0.3293, 0.3336, 0.837], ["Pt", "1a", 0.4766, 0.888, 0.1312], ["Pt", "1a", 0.5743, 0.2975, 0.1591], ["Pt", "1a", 0.8601, 0.4441, 0.7043], ["Ga", "1a", 0.7153, 0.8693, 0.434], ["Ga", "1a", 0.9145, 0.6257, 0.9818]], "relaxed_in": "r²SCAN", "starting_structure": "a calculated one from the Alexandria database"}, "values": {"magnetic_order": "ferromagnetic", "kind_of_order_is_decided_in_this_method": true, "net_moment_μB_per_formula_unit": 2.7, "magnetisation_T": 0.36, "site_moments_μB": {"Ni1": 0.64, "Ni2": 0.72, "Ni3": 0.62, "Ni4": 0.59, "Ni5": 0.7, "Ni6": 0.67, "Ni7": 0.72, "Ni8": 0.65, "Pt1": 0.19, "Pt2": 0.16, "Pt3": 0.14, "Pt4": 0.17}, "spin_polarisation_at_fermi_level_percent": -44, "with_spin_orbit": {"sizes_of_spin_moments_μB": {"Ni": {"from": 0.57, "to": 0.7}, "Pt": 0.16}, "net_spin_moment_μB_per_formula_unit": 2.61}, "without_it_on_the_same_k_points": {"sizes_of_spin_moments_μB": {"Ni": {"from": 0.59, "to": 0.72}, "Pt": 0.16}, "net_spin_moment_μB_per_formula_unit": 2.68}, "list_of_orders": [{"order": "parallel spins", "energy_meV_per_magnetic_atom": 0}, {"order": "no moments", "energy_meV_per_magnetic_atom": 60}]}, "ground_state": {"method": "r²SCAN", "program": "dft", "energy_above_hull_meV_per_atom": 85}, "notes_on_the_results": {"notes": ["By their coarse meshes of k-points, the list's energies can be several meV off.", "The polarisation is averaged over about 0.1 eV, and is negative since it favours the minority spin.", "This is the lowest state found from 13 collinear starts. The list's distances and energies, per Ni, are from rougher runs with fewer k-points, on the structure relaxed from parallel spins. With the two compared states relaxed and with the full k-points, the best other state lies 57 meV per Ni higher."]}}